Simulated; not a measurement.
{"material": "amorphous P₁₂Se₈₈", "family": "infrared chalcogenide glasses", "design": {"base": "Se", "second": "P", "second_percent": 12, "third": null, "third_percent": 0, "fourth": null, "fourth_percent": 0}, "nominal_atomic_percent": {"P": 12.0, "Se": 88.0}, "method": "One cell of this glass, which learned potentials quenched from the melt and DFT then relaxed. One cell's values scatter about the glass's. The melts were cooled under a load, which was chosen to bring six trial glasses near their measured densities. So fast a quench leaves more disorder than a real glass has, and the composition may really crystallise or unmix. VASP then calculated the cells in r²SCAN+rVV10 at one k-point, without spin. A cell counts as relaxed if no force is over 0.15 eV/Å. A learned potential proposes how the ions follow a strain or a field, and directions in which it slides are pinned. That can leave one cell's modulus a fifth too high. The moduli are Voigt's averages, an upper bound. Neighbours are counted within 0.4 Å of the sum of their covalent radii but not across four-membered rings, and their means are over the atoms. The mean bond length averages each kind of bond's median. The formation energy is from the elements' crystals and molecules, whose runs had their own cutoff and k-meshes, with no correction. The electrons' responses are plain r²SCAN's. The spectrum is of independent electrons on a finer mesh, with the empty bands raised by HSE06's shift. Tauc's line is fitted where α is 100,000 to 400,000 per cm. The index is at 1550 nm, from that spectrum alone. The index leaves out the defects' absorption, below the Tauc gap or under 0.25 eV in r²SCAN. A nearly gapless cell's index can be a fifth from the others'.", "check_against_measurements": {"summary": "Against measurements on chalcogenide films and glasses, this method's mean error, and its root-mean-square error in a change, were: density 3% low and 4% (32 cases, and 1 with no value); Young's modulus 14% low and 20% (32 cases); index 7% high and 11% (18 cases); dielectric constant κ 4% high and 24% (8 cases, and 2 with no value); Tauc gap 22% low and 29% (27 cases). Over amorphous materials of all sorts, they were 1% high and 2% for 50 bond lengths, and 1% high and 13% for 53 coordination numbers. Between like materials the Tauc gap did no better than predicting no change. There were too few cases to judge dielectric constant κ. No formation energy or thermal conductivity was compared.", "properties": {"density": {"bar": "met", "least_change_taken_as_resolved": "10%"}, "Young's modulus": {"bar": "missed, with an error in a change of 20%, against a bar of 13% and 44% for predicting no change", "least_change_taken_as_resolved": "22%"}, "refractive index": {"bar": "missed, with an error in a change of 11%, against a bar of 3.5% and 22% for predicting no change", "least_change_taken_as_resolved": "13%"}, "mean bond length": {"bar": "missed, with an error in a change of 2.7% among films, against a bar of 2% and 22% for predicting no change", "least_change_taken_as_resolved": "4%"}, "mean coordination number": {"bar": "missed, with an error in a change of 13% (15% among films), against a bar of 10% and 69% for predicting no change", "least_change_taken_as_resolved": "17%"}}, "failed": {"Tauc gap, between like materials": "an error in a change of 29%, against a bar of 9% and 24% for predicting no change"}}, "atoms_in_the_cell": {"P": 12, "Se": 88}, "density_g_per_cm3": 4.055, "youngs_modulus_gpa": 11.358, "mean_coordination": 2.16, "mean_bond_length_angstrom": 2.327, "formation_energy_ev_per_atom": 0.058, "bulk_modulus_gpa": 11.031, "shear_modulus_gpa": 4.275, "failures": [], "structure_from_the_learned_potential": {"cubic_cell_side_angstrom": 14.405, "positions_angstrom": {"P": [[1.49, 10.279, 0.015], [13.684, 0.599, 11.194], [12.052, 7.909, 2.534], [12.506, 13.349, 4.729], [12.764, 2.348, 2.298], [9.772, 9.182, 4.969], [14.375, 12.801, 7.19], [11.035, 6.874, 7.34], [1.882, 5.524, 12.875], [8.543, 11.658, 13.281], [2.3, 12.814, 4.066], [3.624, 6.536, 0.752]], "Se": [[9.486, 4.12, 13.46], [2.353, 9.909, 2.098], [0.718, 4.039, 11.531], [9.789, 8.041, 3.001], [3.395, 12.025, 2.199], [6.964, 3.421, 6.005], [12.673, 12.631, 8.715], [12.704, 8.651, 9.979], [1.22, 9.109, 6.584], [11.644, 5.185, 5.963], [4.937, 4.463, 6.49], [11.498, 1.453, 0.645], [1.694, 3.432, 3.546], [7.552, 2.575, 9.291], [6.419, 2.576, 12.918], [8.34, 0.669, 8.28], [13.722, 12.765, 10.789], [7.917, 1.593, 11.483], [12.462, 8.653, 7.59], [7.163, 5.9, 11.164], [0.462, 12.085, 14.074], [3.565, 0.286, 3.768], [0.281, 5.451, 9.679], [10.607, 1.224, 7.622], [8.709, 13.734, 13.53], [7.28, 7.666, 9.591], [7.232, 11.517, 6.173], [0.14, 1.565, 9.28], [9.702, 11.139, 8.594], [11.303, 2.611, 9.314], [0.485, 3.725, 6.532], [0.202, 0.886, 13.05], [9.169, 0.787, 4.195], [13.789, 0.32, 5.953], [6.807, 13.72, 1.855], [6.401, 11.445, 1.532], [9.84, 12.401, 10.498], [11.553, 1.387, 11.311], [11.18, 11.49, 2.415], [2.037, 11.131, 11.35], [10.383, 10.833, 12.263], [3.561, 11.927, 5.796], [10.717, 5.962, 9.362], [11.887, 2.255, 4.284], [7.091, 6.262, 1.293], [0.201, 1.208, 2.128], [6.697, 10.861, 12.129], [12.961, 4.611, 2.104], [5.362, 6.773, 6.378], [8.13, 5.363, 3.179], [3.292, 13.987, 8.896], [13.285, 11.442, 5.676], [7.563, 9.733, 4.661], [7.151, 3.233, 3.658], [2.359, 3.199, 1.219], [9.513, 2.66, 0.902], [4.72, 0.631, 7.355], [1.846, 4.85, 8.046], [5.285, 7.691, 1.874], [4.469, 13.656, 13.038], [0.253, 8.32, 14.184], [12.921, 13.171, 2.539], [12.889, 5.049, 14.217], [0.919, 7.462, 12.102], [1.958, 8.448, 8.721], [5.402, 6.617, 12.518], [2.385, 1.426, 10.012], [3.202, 10.304, 9.532], [5.168, 7.578, 8.565], [10.313, 13.259, 5.217], [8.414, 10.411, 0.751], [7.004, 14.227, 4.162], [3.265, 1.522, 5.735], [13.874, 5.695, 5.441], [3.307, 10.112, 13.145], [1.831, 6.694, 2.18], [2.694, 5.524, 4.031], [10.516, 8.02, 10.537], [5.68, 12.683, 11.171], [3.223, 9.654, 5.47], [4.363, 1.459, 12.389], [12.292, 9.798, 1.235], [9.074, 7.589, 6.561], [10.748, 5.998, 14.074], [13.1, 8.29, 4.419], [3.694, 5.223, 11.539], [7.384, 10.657, 8.332], [4.352, 4.374, 1.109]]}}, "structure_relaxed_by_dft": {"cubic_cell_side_angstrom": 14.419, "positions_angstrom": {"P": [[1.21, 10.341, 14.333], [13.703, 0.364, 11.015], [11.977, 7.81, 2.78], [12.585, 13.444, 4.404], [12.834, 2.524, 2.061], [9.798, 9.353, 5.238], [0.013, 12.968, 6.893], [11.023, 6.922, 7.491], [1.912, 5.447, 12.867], [8.571, 11.638, 13.482], [2.411, 12.867, 4.164], [3.707, 6.501, 0.889]], "Se": [[9.314, 4.422, 13.628], [1.978, 10.115, 2.057], [0.615, 4.121, 11.464], [9.709, 8.187, 3.315], [2.944, 12.292, 2.024], [7.012, 3.206, 5.836], [12.837, 12.487, 8.467], [12.909, 8.232, 10.217], [1.234, 9.529, 6.75], [11.543, 5.381, 5.902], [5.043, 4.377, 6.23], [11.655, 1.764, 0.271], [1.522, 3.425, 3.556], [7.266, 2.68, 9.444], [6.329, 2.752, 13.115], [8.036, 0.706, 8.481], [14.002, 12.582, 10.502], [8.029, 2.12, 11.648], [12.417, 8.685, 7.907], [7.105, 5.89, 11.223], [0.1, 12.064, 13.847], [3.675, 0.323, 3.88], [0.464, 5.449, 9.508], [10.165, 1.266, 7.558], [8.854, 13.694, 13.575], [7.141, 7.653, 9.676], [7.524, 11.938, 6.461], [0.094, 1.501, 9.155], [9.479, 10.41, 9.033], [11.184, 2.342, 9.333], [0.224, 3.63, 6.419], [0.136, 0.814, 12.879], [9.197, 0.722, 3.979], [13.652, 0.466, 5.757], [6.451, 13.77, 1.808], [6.137, 11.471, 1.552], [10.364, 11.8, 10.654], [11.47, 0.767, 11.054], [11.433, 11.344, 2.507], [2.514, 11.282, 11.331], [10.386, 10.503, 12.626], [3.973, 11.736, 5.453], [10.747, 5.722, 9.373], [11.789, 2.562, 3.938], [7.162, 6.312, 1.377], [0.161, 1.159, 2.036], [6.748, 10.947, 12.182], [13.607, 4.684, 1.644], [5.64, 6.659, 6.207], [8.175, 5.368, 3.254], [3.274, 13.933, 8.886], [13.342, 11.572, 5.361], [7.625, 10.076, 4.987], [7.221, 3.191, 3.487], [2.564, 3.148, 1.345], [9.526, 2.618, 0.712], [4.653, 0.69, 7.397], [1.84, 4.562, 7.834], [5.328, 7.734, 1.956], [4.608, 13.73, 13.123], [0.148, 8.323, 13.915], [13.102, 13.285, 2.22], [12.63, 5.386, 14.082], [1.464, 7.548, 12.111], [1.97, 8.512, 8.745], [5.352, 6.506, 12.651], [2.29, 1.325, 9.99], [3.554, 10.009, 9.687], [5.193, 7.404, 8.376], [10.398, 13.212, 4.867], [8.244, 10.529, 1.013], [7.013, 14.224, 4.057], [3.123, 1.539, 5.813], [13.796, 5.84, 5.449], [3.249, 10.312, 13.37], [1.863, 6.797, 2.247], [2.433, 5.583, 4.155], [10.816, 7.534, 10.935], [5.975, 12.906, 11.302], [3.066, 9.585, 5.29], [4.407, 1.521, 12.476], [12.263, 9.525, 1.272], [9.067, 7.771, 6.82], [10.482, 6.201, 0.242], [13.149, 8.369, 4.554], [3.735, 5.072, 11.585], [7.228, 11.056, 8.601], [4.497, 4.408, 1.497]]}}, "run_times": ["melt and quench on a learned NEP in LAMMPS, and an anneal on PET-MAD-S 1.6, 6 runs (100 atoms): 670 to 850 s each on 4 vCPUs (AMD EPYC, Intel Xeon).", "r²SCAN+rVV10 relaxation in VASP, 6 runs (100 atoms): 562 to 2,171 s each on 16 vCPUs (AMD EPYC, Intel Xeon).", "r²SCAN response to a field in VASP, 3 runs (100 atoms): 1,167 to 2,875 s each on 16 vCPUs (AMD EPYC, Intel Xeon).", "r²SCAN+rVV10 force constants in VASP, 3 runs (100 atoms): 507 to 814 s each on 16 vCPUs (AMD EPYC, Intel Xeon).", "r²SCAN+rVV10 elastic constants in VASP, 6 runs (100 atoms): 789 to 1,427 s each on 16 vCPUs (AMD EPYC, Intel Xeon).", "HSE06 levels in VASP, 4 runs (100 atoms): 198 to 231 s each on 16 vCPUs (AMD EPYC, Intel Xeon).", "r²SCAN optical spectrum in VASP, 4 runs (100 atoms): 584 to 951 s each on 16 vCPUs (AMD EPYC, Intel Xeon).", "r²SCAN response to a field in VASP, with no result: 139 s on 16 vCPUs (AMD EPYC)."]}